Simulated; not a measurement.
{"formula": "MgAu2In2", "space_group": "Pmmn", "property": "Bader charges", "method": {"name": "r²SCAN, with Bader's analysis of the density", "program": "our DFT code", "known_error": "In our tests on over 100 crystals, our DFT code's and VASP's mean charges of an element differed by 0.01 e in the median, and by about 0.3 e at most, in perchlorates, where our DFT code's match a calculation with all the electrons."}, "notes": ["Sites are numbered by element in the order of the structure's list, and are given only where an element's atoms differ by 0.05 e or more.", "A Bader charge is not an oxidation state: in a salt it's usually smaller, and in an alloy it also counts how the atoms share the space.", "Our own script averages the atoms' charges, and gives any maximum of the density on a bond between two like atoms of a non-metal or metalloid to those atoms.", "Electrons between the atoms, as in an electride, count as an atom's unless the density has a maximum there.", "The values leave out spin–orbit coupling."], "structure": {"origin_choice": 2, "cell": {"a": 4.679, "b": 4.693, "c": 9.665}, "sites": [["Mg", "2a", 0.25, 0.25, 0.1713], ["Au", "2b", 0.25, 0.75, 0.0117], ["Au", "2b", 0.25, 0.75, 0.6653], ["In", "2a", 0.25, 0.25, 0.4967], ["In", "2a", 0.25, 0.25, 0.8242]], "relaxed_in": "r²SCAN", "starting_structure": "a calculated one from the Alexandria database"}, "values": {"mean_charges_e": {"Mg": 1.61, "Au": -1.32, "In": 0.51}, "charges_of_unlike_sites_e": {"Au1": -1.24, "Au2": -1.4}, "mean_basin_volumes_Å3": {"Mg": 6.4, "Au": 28.2, "In": 21.6}}, "ground_state": {"method": "r²SCAN", "program": "our DFT code", "energy_above_hull_meV_per_atom": 19, "magnetic_order": "none"}, "run_times": {"this_property": ["Our DFT code, r²SCAN single point with Bader charges (10 atoms, 432 k-points): 32 s on 4 vCPUs (AMD EPYC)."]}}